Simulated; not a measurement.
{"formula": "CaCo3", "space_group": "R-3m", "property": "orbital make-up of the electronic states", "method": {"name": "r²SCAN, with Löwdin's projections of the states", "program": "our DFT code", "known_error": "In our tests on 61 crystals, our DFT code and VASP agreed within 0.05 eV on a centre and 1 point on a share nine times in ten, but another choice of orbitals often changes a share by 10 to 60% of itself, and typically moves a centre by 0.1 eV, or by 0.3 for an early metal's d and 0.7 for a metal's p."}, "notes": ["Our DFT code projects the states on free atoms' orbitals, made orthogonal by Löwdin's method, and our own script averages over energy, so counts and shares are approximate.", "A shell's centre is the mean energy of the middle 80% of its filled states, over all its element's atoms, and its marks are the means around their 10% and 90% points. Its count includes its share of the bonds, so a formally empty shell has one too.", "Energies are from the Fermi level, and states are counted down to −12 eV. A shell may have gaps between its marks, so its centre is a mean and needn't be a level. Weight in a distant band can pull a mark far out, and the centre too.", "Densities of states are of both spins, and are converged to about 5%, except beside narrow peaks and in dips. Those at the Fermi level are averaged over about 0.1 eV, so beside a steep edge they take in its tail.", "The rest of the states lies in shells that aren't named, such as most elements' outer s, or in no orbital, as between the atoms. Most metals' empty p shells aren't projected on, so their neighbours' counts and shares take in part of that weight.", "The empty d shell of Ca is projected on for the shares, and not for the counts.", "The d shell of Ca is wide enough to take in part of the neighbours' states, so its weight at the Fermi level can be too high.", "The remaining notes are on the crystal's structure and ground state.", "r²SCAN puts the magnetic metals Cr, Fe and Co too low in energy beside many of their compounds, so one that has been made can seem unstable, most of all where that element is among its competing phases.", "r²SCAN can give a metal moments that are too large, or that the real one lacks, and can choose the wrong order."], "structure": {"cell": {"a": 5.13, "c": 23.494}, "sites": [["Ca", "3a", 0, 0, 0], ["Ca", "6c", 0, 0, 0.1428], ["Co", "3b", 0, 0, 0.5], ["Co", "6c", 0, 0, 0.3315], ["Co", "18h", 0.1701, 0.8299, 0.2531]], "relaxed_in": "r²SCAN", "starting_structure": "a calculated one from the Open Quantum Materials Database"}, "values": {"filled_shells": {"Co 3d": {"electrons_per_atom": 7.8, "centre_eV": -2.55, "lower_mark_eV": -4.2, "upper_mark_eV": -0.9}}, "states_at_the_fermi_level_per_eV_per_atom": 0.53, "mean_states_per_eV_per_atom_in_ranges_from_the_fermi_level": {"−1.5 to 0 eV": 0.97, "−0.3 to 0 eV": 0.77, "0 to 0.3 eV": 0.64, "0 to 1.5 eV": 0.99}, "shares_at_the_fermi_level_percent": {"Co 3d": 71, "Ca 3d": 9, "the rest": 20}, "states_at_the_fermi_level_per_eV_per_atom_of_its_element": {"Ca 3d": 0.19, "Co 3d": 0.51}}, "ground_state": {"method": "r²SCAN", "program": "our DFT code", "energy_above_hull_meV_per_atom": 121, "magnetic_order": "ferromagnetic"}, "notes_on_the_results": {"notes": ["Within 1.5 eV of the Fermi level the density of states, per eV and atom and averaged over about 0.1 eV, is highest (1.72) at the lower end of that range. Within 1.5 eV of the Fermi level it is lowest (0.48) at +0.10 eV."]}, "run_times": {"this_property": ["Our DFT code, r²SCAN single point with density of states, 2 runs (12 atoms, 8×8×8 k-mesh, 15×15×15 k-mesh for the density of states, spin-polarised): 2.0 to 2.5 min each on 16 vCPUs (Intel Xeon).", "Of these, the runs added for the analysis of the shells (methods run: r²SCAN) used 33 vCPU-minutes.", "Of these, the runs added for the analysis of the Fermi level (methods run: r²SCAN) used 41 vCPU-minutes.", "A calculation may also rest on runs that weren't added for it."]}}